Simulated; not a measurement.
{"formula": "PtN2S2", "space_group": "C2/m", "property": "self-trapping of a carrier as a small polaron", "of": {"carrier": "electron"}, "method": {"name": "r²SCAN+rVV10 supercell at one k-point, searched from several distortions in PBEsol, with the carrier's self-interaction avoided by taking its energy from an orbital of the distorted, neutral cell and its forces from a run with a twentieth of it, and corrected for the cell's size", "program": "VASP 6.6.1, with our DFT code for the permittivities, and pydefect 0.10.1 for the correction", "known_error": "In 34 cases in oxides and halides, of which only three were free holes, it agreed with measurement on whether a carrier traps itself."}, "notes": ["A starting distortion around a single atom was calculated for Pt, and for no other element.", "The values leave out spin–orbit coupling.", "The remaining notes are on the crystal's structure and ground state.", "The gap in r²SCAN+rVV10 is typically 20 to 30% too narrow, by our tests."], "structure": {"cell": {"a": 6.117, "b": 3.528, "c": 9.237, "beta": 95.18}, "sites": [["Pt", "2a", 0, 0, 0], ["N", "4i", 0.0416, 0, 0.45], ["S", "4i", 0.3149, 0, 0.8651]], "relaxed_in": "r²SCAN+rVV10", "starting_structure": "a calculated one from the Alexandria database"}, "values": {"trapping_energy_eV": 0.0}, "ground_state": {"method": "r²SCAN+rVV10", "program": "our DFT code", "energy_above_hull_meV_per_atom": 20, "magnetic_order": "none"}, "notes_on_the_results": {"notes": ["The supercell has 60 atoms, and its images lie 10.6 Å apart. In that cell, at one mean-value k-point, away from Γ, VASP relaxed two starting distortions with PBEsol, and then with r²SCAN+rVV10 the lowest that stayed localised and the likeliest that didn't. In r²SCAN+rVV10, at that k-point, the undistorted cell's lowest empty orbital is 55% on Pt and 45% on S, counting only what lies within spheres about the atoms, which would miss much of it if it is s-like.", "No self-trapped electron was found. Held on and around one Pt (one with 6 S neighbours), it costs 0.10 eV more than a free electron at the conduction-band bottom, and is on the verge of spreading out. So the trapping energy is given as 0. A large polaron, wider than the cell, isn't ruled out."]}, "run_times": {"this_property": ["Our DFT code, r²SCAN single point, 2 runs (5 atoms): 5 s (98 k-points) and 11 s (384 k-points) on 4 vCPUs (AMD EPYC).", "Our DFT code, r²SCAN single point with band energies, 3 runs (5 atoms, 98 k-points): from 5 s (bands at 15 k-points) to 8 s (bands at 165 k-points) on 4 vCPUs (AMD EPYC), summing to 19 s.", "Our DFT code, r²SCAN DFPT Γ-point phonons, permittivity and Born charges with their ground state (5 atoms, 192 k-points, further k-points of its own for the field's response): 28 s on 16 vCPUs (AMD EPYC).", "pydefect, finite-size charge corrections, 2 runs: 3 to 5 s each on 4 vCPUs."]}}